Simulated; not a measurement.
{"formula": "RbPbBeBr5", "space_group": "C2/c", "property": "electric field gradients and quadrupole couplings", "method": {"name": "r²SCAN+rVV10", "program": "dft", "known_error": "In our tests on 74 crystals, 83 quadrupole couplings of various elements lay typically 10% from the measured ones, and within 25% four times in five, though small ones can be far off."}, "notes": ["The gradients are for atoms at rest. Vzz is the tensor's principal value of largest size. A coupling is the size of eQVzz/h, for the isotope's tabulated quadrupole moment Q (Stone, IAEA, INDC(NDS)-0833, 2021). A site's number counts its element's sites in the structure's order.", "Spin–orbit coupling is left out, which can move the gradients at and beside Pb. In our tests it moved some heavy elements' by next to nothing, and Bi's in Bi₂Se₃ by over half.", "We haven't compared a gradient at Pb with measurement, so the known error doesn't cover it.", "The remaining notes are on the crystal's structure and ground state.", "Without spin–orbit coupling, the gap in r²SCAN+rVV10 of a halide of Tl or Pb is typically about 10% too narrow.", "With spin–orbit coupling a gap in r²SCAN+rVV10 is usually too narrow, so it needn't be nearer the real one than the gap without."], "caution": "Some of these results are doubtful; see the notes after them.", "values": {"sites": {"Rb": {"Vzz_1e21_V_per_m2": -4.27, "asymmetry": 0.93, "isotope": "87Rb", "quadrupole_coupling_size_MHz": 13.8, "highest_NQR_line_MHz": 7.82}, "Pb": {"Vzz_1e21_V_per_m2": -24.2, "asymmetry": 0.32}, "Be": {"Vzz_1e21_V_per_m2": -0.036, "asymmetry": 0.25, "isotope": "9Be", "quadrupole_coupling_size_MHz": 0.045, "highest_NQR_line_MHz": 0.023}, "Br1": {"Vzz_1e21_V_per_m2": 13.3, "asymmetry": 0.77, "Vzz_axis": "along c", "isotope": "79Br", "quadrupole_coupling_size_MHz": 99.0, "highest_NQR_line_MHz": 54.1}, "Br2": {"Vzz_1e21_V_per_m2": 21.8, "asymmetry": 0.47, "Vzz_axis": "at 14° to its shortest bond (to Be)", "isotope": "79Br", "quadrupole_coupling_size_MHz": 162, "highest_NQR_line_MHz": 84.1}, "Br3": {"Vzz_1e21_V_per_m2": 22.0, "asymmetry": 0.39, "Vzz_axis": "at 13° to its shortest bond (to Be)", "isotope": "79Br", "quadrupole_coupling_size_MHz": 164, "highest_NQR_line_MHz": 84.0}}}, "structure": {"cell": {"a": 9.393, "b": 12.648, "c": 10.132, "beta": 115.51}, "sites": [["Rb", "4e", 0, 0.3653, 0.25], ["Pb", "4a", 0, 0, 0], ["Be", "4e", 0, 0.69, 0.25], ["Br", "4e", 0, 0.1086, 0.25], ["Br", "8f", 0.1224, 0.2144, 0.65], ["Br", "8f", 0.167, 0.4101, 0.9305]], "relaxed_in": "r²SCAN+rVV10", "starting_structure": "a calculated one from the Alexandria database"}, "ground_state": {"method": "r²SCAN+rVV10", "program": "dft", "energy_above_hull_meV_per_atom": 66, "magnetic_order": "none"}, "notes_on_the_results": {"notes": ["By Löwdin's projections, Br1's p orbital along the axis of Vzz holds 1.70 electrons, and the two across it 1.89 each on average; Br2's p orbital along the axis of Vzz holds 1.64 electrons, and the two across it 1.88 each on average; Br3's p orbital along the axis of Vzz holds 1.63 electrons, and the two across it 1.88 each on average. These counts move charge from anions to cations, so they compare only between sites with like neighbours, and to about 0.03 electron. In our tests such counts followed large changes of a gradient, but not always those of about 10%.", "Where the asymmetry is near 1, Vzz's sign and axis say little."]}, "run_times": {"this_property": ["r²SCAN+rVV10 single point with electric field gradients (16 atoms, 84 k-points): 7 s on 16 vCPUs (AMD EPYC).", "r²SCAN+rVV10 single point (16 atoms, 84 k-points): 18 s on 16 vCPUs (Intel Xeon).", "Together these used 6.7 vCPU-minutes."]}}